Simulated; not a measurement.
{"formula": "La3Pd3Zn8", "space_group": "Immm", "property": "Bader charges", "method": {"name": "r²SCAN, with Bader's analysis of the density", "program": "our DFT code", "known_error": "In our tests on over 100 crystals, our DFT code's and VASP's mean charges of an element differed by 0.01 e in the median, and by about 0.3 e at most, in perchlorates, where our DFT code's match a calculation with all the electrons."}, "notes": ["Sites are numbered by element in the order of the structure's list, and are given only where an element's atoms differ by 0.05 e or more.", "A Bader charge is not an oxidation state: in a salt it's usually smaller, and in an alloy it also counts how the atoms share the space.", "Our own script averages the atoms' charges, and gives any maximum of the density on a bond between two like atoms of a non-metal or metalloid to those atoms.", "Electrons between the atoms, as in an electride, count as an atom's unless the density has a maximum there."], "structure": {"cell": {"a": 4.35, "b": 9.436, "c": 13.033}, "sites": [["La", "2a", 0, 0, 0], ["La", "4i", 0, 0, 0.3237], ["Pd", "2d", 0.5, 0, 0.5], ["Pd", "4h", 0, 0.2323, 0.5], ["Zn", "8l", 0, 0.2765, 0.1228], ["Zn", "8l", 0, 0.3572, 0.3214]], "relaxed_in": "r²SCAN", "starting_structure": "a calculated one from the Alexandria database"}, "values": {"mean_charges_e": {"La": 1.45, "Pd": -0.81, "Zn": -0.24}, "charges_of_unlike_sites_e": {"Pd1": -0.73, "Pd2": -0.85, "Zn1": -0.18, "Zn2": -0.3}, "mean_basin_volumes_Å3": {"La": 22.1, "Pd": 20.7, "Zn": 17.4}}, "ground_state": {"method": "r²SCAN", "program": "our DFT code", "energy_above_hull_meV_per_atom": 34, "magnetic_order": "none"}, "run_times": {"this_property": ["Our DFT code, r²SCAN single point with Bader charges (14 atoms, 324 k-points): 21 s on 16 vCPUs (AMD EPYC)."]}}